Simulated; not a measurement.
{"material": "amorphous Zr₆₉Y₃₁ oxide", "nominal_atomic_percent": {"O": 64.85, "Y": 10.9, "Zr": 24.25}, "how_its_cells_were_made": "The learned potential PET-MAD-S 1.6 cooled 6 melts of about 99 atoms (starting temperature 4000 to 4400 K) at 88 to 790 K/ps, with its pressure corrected to DFT's, to 45% of their starting temperature, and then to 300 K in a few ps. VASP, in r²SCAN+rVV10 without spin, then relaxed each glass's atoms and volume at 0 K. Springs kept the hot anions from pairing. So fast a quench leaves more disorder than a real glass has, and the composition may really crystallise or unmix.", "remarks": ["Some of these results are doubtful; see the notes after them."], "cells": 5, "density": {"method": "The volume that VASP's r²SCAN+rVV10 gave after the learned potential's quench.", "known_error": "It was 4% from the measured density (root mean square) in 45 oxide glasses and dense films.", "g_per_cm3": 5.39}, "thermal_conductivity": {"method": "Calculated by the harmonic theory of Allen and Feldman, in r²SCAN+rVV10 without spin, by our plane-wave PAW DFT code. That relaxed each cell's atoms again at its volume, to 0.003 eV/Å, and found its force constants by perturbation theory, at 500 eV and Γ. They were interpolated to 4×4×4 wavevectors, with the long-ranged forces of the Born charges. A mode's diffusivity sums its couplings to the others by the heat flux, and we gave that sum's delta function a Gaussian's standard deviation of 1.1 to 1.2 meV, which is four spacings of the lower half of the modes. The modes have Bose–Einstein statistics, and the structure is frozen at every temperature. Anharmonicity, the long free paths of sound waves, any electrons' heat and a film's interfaces are left out.", "known_error": "It usually reads low, and it failed its check on films. For about 55 bulk oxide glasses at room temperature, it gave a median 0.8 of the measured value, and 0.65 to 1.1 for eight in ten. About a quarter of those were measured as diffusivities, which we multiplied by our own heat capacities. For 19 oxide and nitride films the median was 0.8 too, but that range was 0.5 to 1.6, and it predicted the changes between one laboratory's films no better than assuming none. In–Zn and In–Ga–Zn oxides read 0.45 to 0.75, and no oxide of Hf or Zr could be checked. Other temperatures are nearly unchecked, and the cold values can be much lower still, as Si₃N₄'s was at 100 K.", "numerical_tests": "In tests on three to fourteen oxide cells each, other k-points, a higher cutoff or HSE06 moved the value at 300 K by under 2%. Twice the atoms moved Al₂O₃'s by 2%, and SiO₂'s by −1 ± 8%. VASP's force constants, with our own sum, agreed within 3% in two cells.", "cautions": ["Some of these results are doubtful; see the notes after them."], "at_300_k_w_per_m_k": 1.01, "its_standard_error_over_the_cells": 0.01, "by_cell_at_300_k_w_per_m_k": {"1": 1.01, "2": 0.995, "3": 0.993, "4": 1.01, "5": 1.05}, "thermal_diffusivity_at_300_k_mm2_per_s": 0.411, "by_temperature_w_per_m_k": {"100 K": 0.505, "150 K": 0.709, "200 K": 0.851, "250 K": 0.947, "300 K": 1.01, "400 K": 1.09, "500 K": 1.14, "600 K": 1.16}, "notes_on_the_results": {"cautions": ["In cell 5, some interpolated modes away from Γ are imaginary, and are left out."]}}, "minimum_thermal_conductivity": {"method": "Cahill and Pohl's formula, for comparison, with the speeds of sound from Voigt's averages of VASP's r²SCAN+rVV10 elastic constants. For those a learned potential proposed how the ions follow a strain.", "known_error": "For about 75 oxides and nitrides, the value at 300 K was a median 1.0 times the measured one, and 0.7 to 1.6 for eight in ten. Such cells' Young's moduli average about a fifth under the measured ones, so the speeds are probably a tenth low.", "longitudinal_and_transverse_speeds_km_per_s": [5.65, 2.92], "at_300_k_w_per_m_k": 1.0, "at_high_temperature_w_per_m_k": 1.2}, "thermodynamics": {"method": "Our harmonic sums over the same r²SCAN+rVV10 modes of our DFT code, at constant volume.", "known_error": "They weren't checked against measurements. They leave out anharmonicity, expansion, the glass transition and the configurational entropy.", "heat_capacity_j_per_g_k": {"100 K": 0.181, "150 K": 0.283, "200 K": 0.361, "250 K": 0.417, "300 K": 0.457, "400 K": 0.506, "500 K": 0.533, "600 K": 0.55}, "vibrational_entropy_at_300_k_j_per_k_and_mole_of_atoms": 19.6, "zero_point_energy_mev_per_atom": 65.4}, "vibrations": {"method": "Our sums over the same harmonic r²SCAN+rVV10 modes and Allen–Feldman diffusivities of our DFT code, with the cells pooled. A participation ratio is 1 where all atoms share a mode's energy equally.", "known_error": "They weren't checked against measurements. In four cells of various glasses, VASP's wavenumbers agreed within about 5 cm⁻¹ (root mean square). So small a cell describes the lowest band poorly, and overstates a localised mode's participation ratio.", "columns": ["per cent of the modes", "their mean diffusivity in mm²/s", "per cent of the conductivity at 300 K", "their mean participation ratio at Γ", "per cent of the infrared intensity at Γ, by the Born charges of every cell"], "by_wavenumber_per_cm": {"0 to 50": [1.3, 1.203, 4.8, 0.22, 0.2], "50 to 100": [5.6, 0.669, 11.6, 0.29, 0.8], "100 to 150": [9.3, 0.541, 15.4, 0.32, 1.8], "150 to 200": [9.7, 0.492, 14.2, 0.37, 3.9], "200 to 250": [9.4, 0.422, 11.3, 0.43, 8.8], "250 to 300": [9.1, 0.368, 9.1, 0.46, 12.4], "300 to 350": [8.8, 0.319, 7.2, 0.43, 15.8], "350 to 400": [8.0, 0.329, 6.4, 0.39, 16.3], "400 to 450": [8.1, 0.319, 5.8, 0.38, 13.1], "450 to 500": [7.5, 0.302, 4.7, 0.36, 10.4], "500 to 550": [6.6, 0.272, 3.5, 0.32, 6.9], "550 to 600": [4.7, 0.281, 2.3, 0.31, 4.5], "600 to 650": [3.4, 0.235, 1.2, 0.27, 1.5], "650 to 700": [3.9, 0.256, 1.4, 0.26, 1.5], "700 to 750": [2.9, 0.221, 0.8, 0.18, 1.3], "750 to 800": [1.4, 0.115, 0.2, 0.09, 0.6], "800 to 850": [0.3, 0.046, 0.0, 0.04, 0.3]}}, "dielectric_response": {"method": "Perturbation theory in r²SCAN+rVV10 by our DFT code, on a shifted 2×2×2 mesh, with the ions' part from the harmonic modes at Γ. One soft mode can dominate that part in a cell, so these are medians over every cell.", "known_error": "These weren't themselves checked against measurements. In 356 oxide cells both constants were a median 2% above those of a method in VASP, whose static constant erred by about 25% against measured oxides. That one was 1.6 to 1.8 times too high for five of nine films with much La or Zr, and only 0.4 to 0.6 of the four highest measured constants, those of Nb₂O₅, SrTa₂O₆, LaLuO₃ and a bismuth borate.", "electronic_dielectric_constant": 4.44, "static_dielectric_constant": 23.5, "mean_born_charges_e": {"O": -2.54, "Y": 3.92, "Zr": 5.02}}, "notes_on_the_results": {"remarks": ["1 of the 6 melts showed Bragg peaks at first, and ended amorphous only when cooled again, faster.", "1 of the 6 melts ended with crystallites or stacked layers, and is left out."]}, "run_times": ["r²SCAN+rVV10 relaxation, perturbation theory with a field and Allen–Feldman sums in our DFT code, 5 runs (97 to 102 atoms): 471 to 615 s each on 16 vCPUs (AMD EPYC)."]}